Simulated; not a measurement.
{"formula": "Ta2RuB2", "space_group": "P4/mnc", "property": "Mössbauer parameters", "of": {"nucleus": "99Ru"}, "method": {"name": "r²SCAN", "program": "dft", "known_error": "In our tests its isomer shifts missed 11 measured ones by 0.06 mm/s on average, of a range of 1.9."}, "notes": ["The parameters are for atoms at rest. Velocities are for the γ ray of 89.4 keV. The coupling is eQVzz, for the excited level's tabulated quadrupole moment Q of +231 mb (Stone, IAEA, INDC(NDS)-0833, 2021).", "The isomer shift is against Ru metal, from the density at the nucleus by a straight line that is fitted to the measured shifts of 11 sites. Four of those are complex ions, which we calculated in salts of our own choice. We haven't compared this nucleus's calculated couplings with measured ones.", "Spin–orbit coupling is left out, which can move the gradients at and beside Ta. In our tests it moved some heavy elements' by next to nothing, and Bi's in Bi₂Se₃ by over half."], "values": {"sites": {"Ru": {"isomer_shift_mm_per_s": -0.06, "quadrupole_coupling_mm_per_s": -0.37, "Vzz_1e21_V_per_m2": -4.72, "asymmetry": 0, "Vzz_axis": "along c"}}}, "structure": {"cell": {"a": 5.879, "c": 6.804}, "sites": [["Ta", "8h", 0.1665, 0.3139, 0], ["Ru", "4e", 0, 0, 0.2777], ["B", "8g", 0.1132, 0.6132, 0.25]], "relaxed_in": "r²SCAN", "starting_structure": "a calculated one from the Open Quantum Materials Database"}, "ground_state": {"method": "r²SCAN", "program": "dft", "energy_above_hull_meV_per_atom": 31, "magnetic_order": "none"}, "notes_on_the_results": {"notes": ["By Löwdin's projections, Ru's d orbitals hold 7.16 electrons, and dxy + dx²−y² − (dxz + dyz)/2 − dz² is −0.22, with z along the axis of Vzz. These counts move charge from anions to cations, so they compare only between sites with like neighbours, and to about 0.03 electron. A positive imbalance makes Vzz more positive, but uneven p orbitals, which aren't counted, often outweigh it."]}, "run_times": {"this_property": ["r²SCAN single point with electric field gradients, 2 runs (20 atoms): 8 s (360 k-points) and 13 s (768 k-points) on 16 vCPUs (Intel Xeon).", "r²SCAN single point (20 atoms, 360 k-points): 14 s on 16 vCPUs (Intel Xeon).", "Together these used 9.3 vCPU-minutes."]}}